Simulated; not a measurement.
{"formula": "La2Ir5Ga4", "space_group": "Fmmm", "property": "plasma frequency and Fermi velocity", "method": {"name": "r²SCAN", "program": "The DFT code and BoltzTraP2 26.3.1", "known_error": "In our tests on 28 metals, its plasma frequencies missed the measured ones by 13% in the median and were mostly too high, most of all in the magnets Fe and FeSn, at 1.7 and 2.6 times the measured."}, "notes": ["BoltzTraP2 interpolated the bands from 1197 irreducible k-points. The sums over the Fermi surface are at 300 K, without spin–orbit coupling. The plasma frequency is Drude's, unscreened. All electrons are taken to have one mean free path λ, which isn't calculated. Correlations that make electrons heavier are left out."], "values": {"plasma_frequency_eV": 3.31, "rms_fermi_velocity_1e5_m_per_s": 4.3, "resistivity_times_mean_free_path_1e-16_ohm_m2": 21.8, "lowest_plasma_frequency_eV": 2.03, "highest_plasma_frequency_eV": 4.82, "resistivity_times_mean_free_path_along_best_axis_1e-16_ohm_m2": 11.8, "resistivity_times_mean_free_path_along_worst_axis_1e-16_ohm_m2": 40.4}, "structure": {"cell": {"a": 5.719, "b": 9.693, "c": 14.888}, "sites": [["La", "8i", 0, 0, 0.3753], ["Ir", "4a", 0, 0, 0], ["Ir", "8e", 0.25, 0.25, 0], ["Ir", "8f", 0.25, 0.25, 0.25], ["Ga", "16m", 0, 0.1585, 0.13]], "relaxed_in": "r²SCAN", "starting_structure": "a calculated one from the Alexandria database"}, "ground_state": {"method": "r²SCAN", "program": "dft", "energy_above_hull_meV_per_atom": 36, "magnetic_order": "none"}, "notes_on_the_results": {"notes": ["The plasma frequency is 4.82 eV along c, 2.32 along a and 2.03 along b, with a root mean square of 3.31. On their own k-mesh, these sums have 0.42 states per eV and atom at the Fermi level.", "The resistivity times λ is 11.8 × 10⁻¹⁶ Ω m² along c, 36.3 along a and 40.4 along b, with a harmonic mean of 21.8."]}, "run_times": {"this_property": ["r²SCAN single point with band energies, 7 runs (11 atoms, 245 k-points): from 10 s (bands at 77 k-points) to 33 s (bands at 1,197 k-points) on 16 vCPUs (AMD EPYC), summing to 2.7 min.", "BoltzTraP2, band interpolation and Boltzmann transport, 4 runs (11 atoms, 6 bands): from 3 s (77 irreducible k-points) to 9 s (1,197 irreducible k-points) on 4 vCPUs (Intel Xeon), summing to 19 s.", "Together these used 45 vCPU-minutes."]}}